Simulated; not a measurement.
{"fragment": "cyclo[C(CH3)(SiH3)CHCHCHCH]", "formula": "SiC6H10", "face": "HfSi(210)", "about": "Part of a network of reactions for the thermal atomic layer deposition of HfSi on itself. The slab was cut from the crystal at rev-vdW-DF2's lattice (a = 6.878, b = 3.778, c = 5.234 Å), and is 6.0 Å thick, with its lowest 42% of atoms held and Si outermost. In rev-vdW-DF2 it had the lowest surface energy of 39 endings of 9 low-index faces that aren't polar, each in its smallest cell, at chemical potentials midway between those of the film's equilibria with its two neighbouring solids. In rev-vdW-DF2's tests of this slab with Cl, CO and an adatom, a finer k-mesh than the energies' moved an energy of adsorption by up to 0.004 eV (0.2%), a wider cell (where the site was the same) by 0.009 eV (0.5%), and more held layers by 0.07 eV (4.1%), where the percentages are of those energies' mean size.", "method": "Plane-wave PAW DFT. rev-vdW-DF2 made the structures and vibrations, from starts that learned potentials proposed, and r²SCAN+rVV10, optB88-vdW and RPBE are single points on those structures. optB88-vdW is close kin to rev-vdW-DF2, so their agreement shows little, and RPBE has no dispersion, so it binds large fragments too weakly. A star marks what is adsorbed. Each fragment is alone in its cell on a clean face, where a film that grows is crowded and rough. Energies are electronic, with no zero-point energy unless they say so. The slab is Hf24Si24, with its lowest 20 atoms held, in a cell of 1.07 nm² by 25 Å, with a dipole correction. Its k-mesh is 2×2 shifted for structures and 3×3 for energies, which are extrapolated from a Gaussian smearing of 0.2 eV. Each energy had a search for lower electronic states. rev-vdW-DF2's also tested for a magnet, and the other methods have spin only where it found one. Free molecules and solids were relaxed in rev-vdW-DF2 too, in cells and meshes of their own, and each method has one cutoff for them and the slab. Atoms count as bonded within 1.22 times the sum of their covalent radii plus 0.1 Å, and hollows of different stacking aren't told apart. Wavenumbers are with the slab held still, so by the reduced mass the stretch of a bond to one of its atoms is too low, by up to about half where that atom is much the lighter.", "search": "The learned potential PET-MAD relaxed 112 starts, which were made by bringing the free molecule down onto the face, and as that could put its centre on the slab, 72 more that were docked. It then tried 96 changes to the lowest. Another learned potential relaxed 144 more starts. DFT relaxed 5 of the proposed structures.", "known_errors": ["Against 9 binding energies of H, O and small molecules on Ru, Rh and Ir, derived from measurements, the mean absolute error was 0.33 eV (29% of the mean size) in rev-vdW-DF2, 0.49 (43%) in r²SCAN+rVV10, 0.33 (29%) in optB88-vdW and 0.29 (25%) in RPBE. In rev-vdW-DF2, all of them were too strong. RPBE's error is mostly that of NH₃ and two alkanes, which it binds too weakly or not at all. In rev-vdW-DF2, 7 differences between them of over 0.2 eV (0.61 on average) were 25% off, and 100% had the right sign. So rev-vdW-DF2 missed our pass mark (0.2 eV and 25%, with differences under 50% off and 85% right in sign). Trends between faces are barely tested. No measured case had a halogen, a precursor or a large ligand, or was on Mo or a compound.", "A random 75 early fragments were searched again, about three times as hard and from another seed. In rev-vdW-DF2 that found a state over 0.1 eV lower (3% of a mean formation energy) in 6 of them, by at most 0.8 eV. The larger ones among them had had about 50 to 65 starts on PET-MAD, where later ones have 112."], "adsorption_energy_eV": {"reaction": "cyclo[C(CH3)(SiH3)CHCHCHCH](g) → cyclo[C(CH3)(SiH3)CHCHCHCH]*", "rev-vdW-DF2": -1.98, "r²SCAN+rVV10": -2.12, "optB88-vdW": -1.93, "RPBE": -0.56, "range": "1.56 eV, 95% of their mean size (0.19 eV without RPBE)", "signs": "agree"}, "formation_energy_eV": {"reaction": "6 CH4(g) + SiH4(g) → cyclo[C(CH3)(SiH3)CHCHCHCH]* + 9 H2(g)", "rev-vdW-DF2": 4.62, "r²SCAN+rVV10": 5.36, "optB88-vdW": 4.65, "RPBE": 6.95, "range": "2.33 eV, 43% of their mean size (0.74 eV without RPBE)", "signs": "agree"}, "desorption": {"about": "Whole, by detailed balance with an ideal gas, assuming that every collision sticks with no barrier, on 15 sites a nm². It may react sooner. The adsorbate's atoms vibrate harmonically on a rigid slab, with imaginary modes and those under 50 cm⁻¹ raised to that, which understates the entropy of what is loosely bound.", "°C": [200, 300, 400], "rev-vdW-DF2_zero_point_change_on_adsorbing_eV": -0.01, "free_energy_of_adsorption_at_10_Pa_eV": {"rev-vdW-DF2": [-0.58, -0.28, 0.01], "r²SCAN+rVV10": [-0.71, -0.41, -0.12], "optB88-vdW": [-0.52, -0.23, 0.07]}, "log10_rate_constant_per_s": {"rev-vdW-DF2": [-2.2, 1.4, 3.9], "r²SCAN+rVV10": [-3.7, 0.2, 2.9], "optB88-vdW": [-1.6, 1.9, 4.3], "range": [2.1, 1.7, 1.4]}, "unbound_at_this_structure_or_too_weakly_bound_for_a_rate_in": ["RPBE"]}, "in_rev-vdW-DF2": {"bonded": "Si to 2 Hf and 1 Si; H to 1 Hf (×2); C to 1 Hf", "bonds_to_the_slab_Å": {"Si6–Hf(s)": [2.77, 2.84], "Si6–Si(s)": [2.83], "H8–Hf(s)": [1.97], "H9–Hf(s)": [2.0], "C12–Hf(s)": [2.63]}, "own_bonds_Å": {"C1–C5": 1.54, "C5–Si6": 2.0, "Si6–H7": 1.5, "Si6–H8": 1.64, "Si6–H9": 1.66, "C5–C10": 1.49, "C10–C12": 1.39, "C12–C14": 1.45, "C5–C16": 1.49, "C14–C16": 1.36}, "bader_charge_e": -0.69, "bader_charges_e": {"C1": 0.03, "C5": -0.49, "Si6": 1.9, "C10": -0.11, "C12": -0.2, "C14": -0.03, "C16": -0.06}, "work_function_eV": {"clean": 4.4, "with_it": 4.1}, "d_band_centre_of_the_bonded_atoms_when_clean_eV": 1.4, "largest_move_of_a_slab_atom_Å": 0.15, "wavenumbers_cm-1": "64 73 91 132 150 181 199 241 273 289 332 384 425 546 566 576 689 732 757 767 794 803 838 864 905 949 999 1022 1034 1064 1149 1183 1243 1257 1307 1346 1362 1368 1415 1438 1447 1485 1509 2102 2931 2999 3006 3009 3107 3113 3131", "poses_and_their_eV_above_it_on_the_structures_mesh": [["Si to 2 Hf and 1 Si; H to 1 Hf (×2); C to 1 Hf", 0.0], ["Si to 2 Hf and 1 Si; H to 1 Hf (×2); C to 1 Hf; C to 2 Hf; C to 1 Si", 0.01], ["Si to 2 Hf and 1 Si; H to 1 Hf (×2); C to 1 Hf; C to 1 Hf and 1 Si", 0.11], ["Si to 2 Hf and 1 Si; H to 1 Hf (×2); C to 1 Hf", 0.12]], "structure_Å": "C1 0.00 0.00 3.85; H2 -0.66 0.33 4.66; H3 -0.49 -0.83 3.31; H4 0.93 -0.38 4.30; C5 0.29 1.17 2.89; Si6 1.74 0.56 1.66; H7 2.83 0.37 2.67; H8 2.09 2.09 1.16; H9 1.28 -1.03 1.59; C10 -0.91 1.73 2.23; H11 -1.76 1.12 1.94; C12 -0.90 3.11 2.34; H13 -1.75 3.77 2.10; C14 0.28 3.50 3.09; H15 0.56 4.53 3.31; C16 0.95 2.38 3.47; H17 1.88 2.34 4.03; Hf(s) 2.13 1.80 -0.78; Hf(s) 1.51 -1.42 -0.36; Si(s) 3.88 -0.20 -0.04; Hf(s) -0.88 3.19 -0.29"}, "run_times": ["a search for a fragment's poses with the learned potential PET-MAD (65 atoms): 904 s on 16 vCPUs (Intel Xeon).", "relaxations with a learned potential, and not DFT (65 atoms): 39 s on one shared H100.", "rev-vdW-DF2 relaxation of a slab, 6 runs (48 to 65 atoms): 69 to 459 s each on 16 vCPUs (AMD EPYC, Intel Xeon).", "rev-vdW-DF2 single point on a slab, with a search for lower electronic states, 4 runs (48 to 65 atoms): 46 to 275 s each on 16 vCPUs (AMD EPYC).", "r²SCAN+rVV10 single point on a slab, with a search for lower electronic states, 2 runs (48 to 65 atoms): 94 to 241 s each on 16 vCPUs (AMD EPYC, Intel Xeon).", "optB88-vdW single point on a slab, with a search for lower electronic states, 2 runs (48 to 65 atoms): 39 to 55 s each on 16 vCPUs (AMD EPYC, Intel Xeon).", "RPBE single point on a slab, with a search for lower electronic states, 2 runs (48 to 65 atoms): 33 to 37 s each on 16 vCPUs (AMD EPYC).", "rev-vdW-DF2 force constants of an adsorbate by finite differences in the DFT code, 3 runs (65 atoms): 540 to 1,169 s each on 16 vCPUs (AMD EPYC, Intel Xeon)."]}